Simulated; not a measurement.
{"material": "amorphous Si₀.₈Mg₀.₂O₁.₈ on SiGe", "family": "amorphous insulators on silicon, germanium and other cubic channels", "design": {"channel": "SiGe", "host": "Si", "guest": "Mg", "share": 0.2, "nitrogen": 0}, "what": "one periodic stack of amorphous Si₀.₈Mg₀.₂O₁.₈ and SiGe(001), with two interfaces", "formula": "Mg10Ge44O106Si84", "method": "A stack is periodic, with two abrupt interfaces on SiGe(001), and has no native oxide, interlayer, hydrogen or fixed charge. The insulator has just enough extra anions to take the electrons of the faces' cut bonds. The channel is an unstrained, ordered cell of eight atoms, and not a random alloy. The insulator was melted and quenched between the faces by the learned potential PET-MAD, with every mass set to 25 u, under restraints that keep the channel whole, its back bonds free of anions, the anions apart and the film unpolarised. Then r²SCAN relaxed it for up to about eight steps at one k-point, with the channel's inner planes held, and lined up the two sides by the potentials at their atoms. The insulator's edges are medians over 6 cells of the glass alone, which PET-MAD quenched and r²SCAN relaxed. They are from PBE0 with 1/ε∞ of exact exchange, in one snapshot of PET-MAD's zero-point and 300 K vibrations. The channel's edges are HSE06's at r²SCAN's lattice, with the valence edge raised as spin–orbit coupling raises r²SCAN's. The code is our DFT code, but for the channel's lattice and spin–orbit shift and the glass's ε∞, which are VASP's.", "check_against_measurements": {"summary": "This method failed its check, against internal photoemission from one group on 12 channels and photoemission from seven groups on silicon. Between channels, a change in the insulator's conduction edge over the channel's valence edge was 0.68 eV off (root mean square), where 0.5 was allowed and predicting no change gives 0.70. A change of insulator was 0.69 eV off for electrons, against 0.64, and 0.87 for holes, against 0.92. Without silica, both were about twice as far off as predicting no change. Against internal photoemission, the conduction edges of insulators other than silica lay 0.5 eV too low on silicon, on average, and 0.5 eV too high on germanium. Barriers for holes were 0.7 eV too high on average, and Al₂O₃'s and HfO₂'s on silicon 0.9 to 2.3 eV too high. Nine of the alloy channels weren't compared, SiGe among them. The channel's gap, which the barrier for electrons subtracts, is unchecked, as are the density, the permittivity and the bonds.", "properties": {}}, "caveats": ["The potential feels no long-range field, and it sets where the ions near the interface end up, and so the interface's dipole. Melting eight pairs again in r²SCAN moved their mean barriers by up to 0.7 eV, and the standard errors leave that out.", "A stack has a gap if r²SCAN gives it over 0.3 eV at its one k-point. The others are averaged in, and the mean is unsound if they are the majority.", "By our own rule, a cell is partly crystallised if its cations' strongest Bragg peak is over half a perfect crystal's. Glassy ones have 0.15 to 0.4 of it, and some lie between.", "The hybrid's gaps of these glasses can miss those of real films by about 2 eV either way. Silica's is 9.9 eV against a measured 8.9 (Afanas'ev and Stesmans, 2000)."], "this_stack": {"electron_barrier_ev": 3.029, "hole_barrier_ev": 4.797, "r2scan_gap_at_one_k_point_ev": 0.946}, "mean_of_all_stacks": {"electron_barrier_ev": 2.839, "hole_barrier_ev": 4.987, "percent_with_a_gap": 90.0}, "partly_crystallised": false, "strongest_bragg_peak_of_the_cations": 0.229, "mean_atom_of_the_channel_faces": {"bonds_to_insulator_anions": 2.0, "bonds_to_insulator_cations": 0.0, "bonds_along_the_face": 0.0, "share_with_under_four_bonds": 0.125}, "largest_force_left_ev_angstrom": 0.131, "quench_ps": 13.8, "structure_from_learned_potential": {"lattice_angstrom": [[11.106, 0.0, 0.0], [0.0, 11.106, 0.0], [0.0, 0.0, 32.326]], "sites_fractional": [["Si", 0.0203, 0.0315, 0.4262], ["Ge", 0.2346, 0.2305, 0.4289], ["Si", 0.0319, 0.5428, 0.4259], ["Ge", 0.2358, 0.7763, 0.4384], ["Si", 0.4796, 0.9624, 0.4397], ["Ge", 0.74, 0.2111, 0.4391], ["Si", 0.5203, 0.5258, 0.4283], ["Ge", 0.7297, 0.7244, 0.4236], ["Si", 0.1218, 0.3794, 0.3877], ["Ge", 0.3912, 0.1177, 0.3916], ["Si", 0.1233, 0.886, 0.3861], ["Ge", 0.3732, 0.6399, 0.3906], ["Si", 0.6304, 0.373, 0.3913], ["Ge", 0.8745, 0.1326, 0.3848], ["Si", 0.6136, 0.8759, 0.3879], ["Ge", 0.8793, 0.6215, 0.3825], ["Si", 0.0043, 0.254, 0.3435], ["Ge", 0.2546, 0.0052, 0.3447], ["Si", 0.0053, 0.7549, 0.3437], ["Ge", 0.2526, 0.5049, 0.3459], ["Si", 0.5073, 0.2509, 0.3468], ["Ge", 0.7461, 0.9995, 0.3448], ["Si", 0.4999, 0.75, 0.3439], ["Ge", 0.7449, 0.4951, 0.3436], ["Si", 0.1223, 0.125, 0.3006], ["Ge", 0.3778, 0.375, 0.3006], ["Si", 0.1223, 0.625, 0.3006], ["Ge", 0.3778, 0.875, 0.3006], ["Si", 0.6223, 0.125, 0.3006], ["Ge", 0.8778, 0.375, 0.3006], ["Si", 0.6223, 0.625, 0.3006], ["Ge", 0.8778, 0.875, 0.3006], ["Si", 0.0027, 0.0, 0.2577], ["Ge", 0.2472, 0.25, 0.2577], ["Si", 0.0027, 0.5, 0.2577], ["Ge", 0.2472, 0.75, 0.2577], ["Si", 0.5027, 0.0, 0.2577], ["Ge", 0.7472, 0.25, 0.2577], ["Si", 0.5027, 0.5, 0.2577], ["Ge", 0.7472, 0.75, 0.2577], ["Si", 0.1223, 0.375, 0.2147], ["Ge", 0.3778, 0.125, 0.2147], ["Si", 0.1223, 0.875, 0.2147], ["Ge", 0.3778, 0.625, 0.2147], ["Si", 0.6223, 0.375, 0.2147], ["Ge", 0.8778, 0.125, 0.2147], ["Si", 0.6223, 0.875, 0.2147], ["Ge", 0.8778, 0.625, 0.2147], ["Si", 0.0027, 0.25, 0.1718], ["Ge", 0.2472, 0.0, 0.1718], ["Si", 0.0027, 0.75, 0.1718], ["Ge", 0.2472, 0.5, 0.1718], ["Si", 0.5027, 0.25, 0.1718], ["Ge", 0.7472, 0.0, 0.1718], ["Si", 0.5027, 0.75, 0.1718], ["Ge", 0.7472, 0.5, 0.1718], ["Si", 0.1223, 0.125, 0.1288], ["Ge", 0.3778, 0.375, 0.1288], ["Si", 0.1223, 0.625, 0.1288], ["Ge", 0.3778, 0.875, 0.1288], ["Si", 0.6223, 0.125, 0.1288], ["Ge", 0.8778, 0.375, 0.1288], ["Si", 0.6223, 0.625, 0.1288], ["Ge", 0.8778, 0.875, 0.1288], ["Si", 1.0, 0.0036, 0.0877], ["Ge", 0.2497, 0.2494, 0.0881], ["Si", 0.01, 0.4946, 0.0821], ["Ge", 0.2423, 0.7453, 0.0835], ["Si", 0.5158, 0.9868, 0.091], ["Ge", 0.7475, 0.254, 0.0848], ["Si", 0.5001, 0.5036, 0.0843], ["Ge", 0.7567, 0.7368, 0.083], ["Si", 0.1226, 0.3505, 0.0405], ["Ge", 0.3939, 0.1193, 0.0559], ["Si", 0.1086, 0.8781, 0.0438], ["Ge", 0.3743, 0.6209, 0.0379], ["Si", 0.6173, 0.3762, 0.0411], ["Ge", 0.9026, 0.1443, 0.0429], ["Si", 0.6182, 0.8608, 0.0445], ["Ge", 0.8947, 0.6225, 0.0342], ["Si", 0.0634, 0.1909, 0.9849], ["Ge", 0.2599, 0.0046, 0.0154], ["Si", 0.9916, 0.7833, 0.9903], ["Ge", 0.2549, 0.4656, 0.9948], ["Si", 0.5287, 0.2036, 0.009], ["Ge", 0.7451, 0.0129, 0.0167], ["Si", 0.4564, 0.7931, 0.0003], ["Ge", 0.7525, 0.4887, 0.9955], ["Si", 0.6918, 0.7423, 0.6535], ["O", 0.4446, 0.2516, 0.8911], ["O", 0.6396, 0.1163, 0.9958], ["O", 0.8849, 0.7471, 0.7917], ["O", 0.4765, 0.4262, 0.6167], ["O", 0.0964, 0.6201, 0.89], ["Si", 0.3193, 0.9781, 0.705], ["O", 0.1958, 0.918, 0.7215], ["O", 0.1829, 0.3867, 0.786], ["Mg", 0.2647, 0.7462, 0.6189], ["O", 0.9939, 0.5213, 0.4736], ["O", 0.9851, 0.0831, 0.9611], ["O", 0.0066, 0.9473, 0.7848], ["O", 0.4874, 0.8076, 0.8773], ["O", 0.044, 0.3066, 0.9534], ["O", 0.2839, 0.0858, 0.6727], ["Si", 0.9552, 0.591, 0.8823], ["Si", 0.8601, 0.4264, 0.7281], ["O", 0.0646, 0.1486, 0.7404], ["O", 0.6237, 0.7376, 0.61], ["Si", 0.2137, 0.1827, 0.6435], ["Si", 0.5964, 0.9054, 0.8761], ["O", 0.5897, 0.155, 0.761], ["O", 0.8726, 0.2442, 0.4706], ["O", 0.0792, 0.1317, 0.8878], ["O", 0.9021, 0.9693, 0.8969], ["O", 0.3079, 0.3893, 0.9486], ["O", 0.4771, 0.1805, 0.6101], ["O", 0.1344, 0.8042, 0.6536], ["Si", 0.6461, 0.3471, 0.8373], ["Si", 0.9463, 0.6131, 0.7874], ["O", 0.0666, 0.3275, 0.5087], ["O", 0.6005, 0.0416, 0.562], ["Si", 0.344, 0.409, 0.4955], ["Si", 0.0005, 0.1401, 0.694], ["O", 0.553, 0.9977, 0.4815], ["Si", 0.1246, 0.228, 0.8522], ["Si", 0.4391, 0.7481, 0.6909], ["O", 0.8932, 0.1473, 0.7978], ["O", 0.1291, 0.7321, 0.5709], ["O", 0.0085, 0.9991, 0.6817], ["O", 0.5034, 0.584, 0.8987], ["O", 0.1934, 0.5621, 0.6164], ["O", 0.5839, 0.6562, 0.7816], ["O", 0.3011, 0.7035, 0.9171], ["O", 0.5885, 0.73, 0.6915], ["Si", 0.7505, 0.3588, 0.5767], ["O", 0.1809, 0.7882, 0.4912], ["O", 0.8228, 0.3608, 0.9722], ["O", 0.1328, 0.6444, 0.4244], ["Si", 0.6065, 0.4961, 0.9171], ["O", 0.9259, 0.4569, 0.6846], ["O", 0.669, 0.0669, 0.6443], ["O", 0.3884, 0.0245, 0.7462], ["O", 0.2412, 0.3009, 0.8607], ["Si", 0.0287, 0.088, 0.7847], ["O", 0.1364, 0.1335, 0.8128], ["O", 0.774, 0.3517, 0.813], ["O", 0.8074, 0.433, 0.6148], ["Si", 0.4471, 0.1345, 0.7715], ["O", 0.4402, 0.2038, 0.9694], ["Si", 0.5018, 0.4671, 0.5682], ["O", 0.53, 0.3787, 0.8102], ["O", 0.9616, 0.8186, 0.5249], ["O", 0.4964, 0.5073, 0.7306], ["O", 0.1228, 0.1214, 0.4452], ["Si", 0.867, 0.5297, 0.6451], ["Si", 0.4243, 0.3106, 0.9364], ["O", 0.2211, 0.4753, 0.7164], ["O", 0.8536, 0.3274, 0.5445], ["Mg", 0.6842, 0.7941, 0.7903], ["O", 0.8499, 0.556, 0.7538], ["Si", 0.2025, 0.5144, 0.7643], ["Si", 0.6221, 0.9509, 0.5236], ["O", 0.3672, 0.8793, 0.4502], ["O", 0.5787, 0.8171, 0.5354], ["O", 0.3328, 0.5586, 0.788], ["Si", 0.084, 0.4704, 0.5093], ["Si", 0.1068, 0.826, 0.5322], ["Mg", 0.2036, 0.2916, 0.7352], ["O", 0.7656, 0.9578, 0.5148], ["O", 0.6518, 0.9225, 0.8302], ["O", 0.5412, 0.3946, 0.9448], ["O", 0.9838, 0.8054, 0.7216], ["O", 0.4047, 0.3925, 0.5407], ["Si", 0.8686, 0.8777, 0.4928], ["Si", 0.9121, 0.8614, 0.7603], ["Si", 0.8428, 0.8446, 0.9156], ["Si", 0.0558, 0.0619, 0.5738], ["O", 0.3738, 0.6582, 0.6606], ["O", 0.8837, 0.7161, 0.8951], ["Mg", 0.715, 0.0629, 0.7929], ["Si", 0.454, 0.296, 0.6394], ["O", 0.8708, 0.2206, 0.9082], ["Si", 0.4457, 0.7115, 0.9119], ["Si", 0.5153, 0.7485, 0.5749], ["O", 0.6258, 0.6163, 0.4444], ["Mg", 0.8363, 0.9936, 0.6446], ["O", 0.9206, 0.4708, 0.9084], ["O", 0.196, 0.1299, 0.9865], ["O", 0.3736, 0.2568, 0.759], ["O", 0.7886, 0.8396, 0.6616], ["O", 0.8026, 0.7698, 0.4689], ["Si", 0.5082, 0.1475, 0.8639], ["Si", 0.1673, 0.6636, 0.9311], ["Si", 0.4545, 0.6107, 0.7631], ["O", 0.8637, 0.1747, 0.69], ["Si", 0.9128, 0.3437, 0.9333], ["O", 0.1006, 0.2302, 0.6727], ["Si", 0.0792, 0.6055, 0.5913], ["O", 0.5058, 0.7463, 0.9562], ["O", 0.9307, 0.5607, 0.8339], ["O", 0.1625, 0.1418, 0.5997], ["O", 0.6996, 0.8607, 0.9088], ["O", 0.6387, 0.4292, 0.556], ["Si", 0.6108, 0.1215, 0.6029], ["O", 0.95, 0.0272, 0.6035], ["O", 0.1368, 0.9569, 0.5515], ["O", 0.4074, 0.8874, 0.6806], ["O", 0.0894, 0.7732, 0.9523], ["O", 0.1596, 0.566, 0.9677], ["O", 0.6686, 0.4303, 0.878], ["O", 0.9434, 0.3481, 0.7594], ["O", 0.2255, 0.4953, 0.4995], ["O", 0.3976, 0.8127, 0.5897], ["Si", 0.0846, 0.8723, 0.6916], ["Mg", 0.3417, 0.3611, 0.8155], ["Si", 0.9425, 0.2523, 0.5142], ["O", 0.6994, 0.2386, 0.5981], ["O", 0.697, 0.5619, 0.9494], ["O", 0.3061, 0.2816, 0.4752], ["O", 0.7804, 0.922, 0.7591], ["O", 0.4473, 0.4732, 0.4678], ["Mg", 0.5398, 0.3402, 0.7421], ["O", 0.433, 0.1153, 0.8221], ["O", 0.9923, 0.1315, 0.5349], ["O", 0.0391, 0.5229, 0.5527], ["Mg", 0.6968, 0.216, 0.6804], ["O", 0.5308, 0.2854, 0.6811], ["O", 0.3591, 0.8982, 0.9895], ["Mg", 0.2861, 0.5072, 0.6615], ["O", 0.5365, 0.0309, 0.8917], ["O", 0.4876, 0.6084, 0.5616], ["Si", 0.9572, 0.099, 0.9119], ["O", 0.7219, 0.3871, 0.7211], ["O", 0.7543, 0.6067, 0.6655], ["O", 0.9603, 0.6142, 0.6212], ["O", 0.6397, 0.2009, 0.849], ["Mg", 0.6585, 0.5704, 0.7197], ["O", 0.3045, 0.3021, 0.6465], ["O", 0.0857, 0.6043, 0.773], ["O", 0.9461, 0.9635, 0.4622], ["O", 0.0035, 0.3108, 0.8406], ["O", 0.3987, 0.7268, 0.7388], ["Si", 0.9045, 0.297, 0.8051], ["O", 0.8724, 0.8411, 0.966]]}, "structure_after_r2scan": {"lattice_angstrom": [[11.106, 0.0, 0.0], [0.0, 11.106, 0.0], [0.0, 0.0, 32.326]], "sites_fractional": [["Si", 0.9968, 0.0453, 0.4249], ["Ge", 0.2257, 0.2294, 0.4296], ["Si", 0.0584, 0.5653, 0.4252], ["Ge", 0.1967, 0.8116, 0.4419], ["Si", 0.459, 0.9521, 0.4358], ["Ge", 0.7143, 0.2082, 0.4424], ["Si", 0.5298, 0.5134, 0.428], ["Ge", 0.7284, 0.7242, 0.425], ["Si", 0.1216, 0.3836, 0.3899], ["Ge", 0.3799, 0.1168, 0.3921], ["Si", 0.1007, 0.9024, 0.3837], ["Ge", 0.3923, 0.6097, 0.3826], ["Si", 0.6356, 0.3687, 0.3886], ["Ge", 0.8547, 0.1511, 0.3848], ["Si", 0.6117, 0.8737, 0.3893], ["Ge", 0.8858, 0.6276, 0.3857], ["Si", 0.0013, 0.2563, 0.3443], ["Ge", 0.2511, 0.0043, 0.344], ["Si", 0.0024, 0.7552, 0.3428], ["Ge", 0.2472, 0.4965, 0.3434], ["Si", 0.5041, 0.2485, 0.3466], ["Ge", 0.7447, 0.9996, 0.345], ["Si", 0.5025, 0.7515, 0.3429], ["Ge", 0.7505, 0.4982, 0.344], ["Si", 0.1223, 0.125, 0.3006], ["Ge", 0.3778, 0.375, 0.3006], ["Si", 0.1223, 0.625, 0.3006], ["Ge", 0.3778, 0.875, 0.3006], ["Si", 0.6223, 0.125, 0.3006], ["Ge", 0.8778, 0.375, 0.3006], ["Si", 0.6223, 0.625, 0.3006], ["Ge", 0.8778, 0.875, 0.3006], ["Si", 0.0027, 0.0, 0.2577], ["Ge", 0.2472, 0.25, 0.2577], ["Si", 0.0027, 0.5, 0.2577], ["Ge", 0.2472, 0.75, 0.2577], ["Si", 0.5027, 0.0, 0.2577], ["Ge", 0.7472, 0.25, 0.2577], ["Si", 0.5027, 0.5, 0.2577], ["Ge", 0.7472, 0.75, 0.2577], ["Si", 0.1223, 0.375, 0.2147], ["Ge", 0.3778, 0.125, 0.2147], ["Si", 0.1223, 0.875, 0.2147], ["Ge", 0.3778, 0.625, 0.2147], ["Si", 0.6223, 0.375, 0.2147], ["Ge", 0.8778, 0.125, 0.2147], ["Si", 0.6223, 0.875, 0.2147], ["Ge", 0.8778, 0.625, 0.2147], ["Si", 0.0027, 0.25, 0.1718], ["Ge", 0.2472, 0.0, 0.1718], ["Si", 0.0027, 0.75, 0.1718], ["Ge", 0.2472, 0.5, 0.1718], ["Si", 0.5027, 0.25, 0.1718], ["Ge", 0.7472, 0.0, 0.1718], ["Si", 0.5027, 0.75, 0.1718], ["Ge", 0.7472, 0.5, 0.1718], ["Si", 0.1223, 0.125, 0.1288], ["Ge", 0.3778, 0.375, 0.1288], ["Si", 0.1223, 0.625, 0.1288], ["Ge", 0.3778, 0.875, 0.1288], ["Si", 0.6223, 0.125, 0.1288], ["Ge", 0.8778, 0.375, 0.1288], ["Si", 0.6223, 0.625, 0.1288], ["Ge", 0.8778, 0.875, 0.1288], ["Si", 0.9938, 0.0093, 0.0879], ["Ge", 0.2458, 0.2541, 0.0882], ["Si", 0.0056, 0.4983, 0.0815], ["Ge", 0.2385, 0.7489, 0.0832], ["Si", 0.5088, 0.9934, 0.0907], ["Ge", 0.7442, 0.2562, 0.0847], ["Si", 0.4965, 0.5071, 0.0842], ["Ge", 0.7516, 0.7419, 0.0831], ["Si", 0.1227, 0.3574, 0.0392], ["Ge", 0.3877, 0.1257, 0.0545], ["Si", 0.1035, 0.8854, 0.044], ["Ge", 0.3721, 0.6278, 0.037], ["Si", 0.6127, 0.3794, 0.041], ["Ge", 0.8977, 0.1486, 0.0415], ["Si", 0.6104, 0.8651, 0.0442], ["Ge", 0.8896, 0.6298, 0.0337], ["Si", 0.0586, 0.2071, 0.9852], ["Ge", 0.251, 0.0137, 0.0144], ["Si", 0.9842, 0.7935, 0.991], ["Ge", 0.2503, 0.477, 0.9942], ["Si", 0.5222, 0.2105, 0.0074], ["Ge", 0.7321, 0.0253, 0.021], ["Si", 0.4487, 0.8029, 0.0003], ["Ge", 0.7452, 0.4979, 0.9962], ["Si", 0.6747, 0.7488, 0.6453], ["O", 0.4432, 0.2716, 0.8887], ["O", 0.6334, 0.1231, 0.9941], ["O", 0.8826, 0.775, 0.7935], ["O", 0.4762, 0.44, 0.6151], ["O", 0.0872, 0.6343, 0.8901], ["Si", 0.3051, 0.0038, 0.7025], ["O", 0.1815, 0.9425, 0.7185], ["O", 0.1887, 0.4191, 0.7927], ["Mg", 0.2402, 0.7621, 0.619], ["O", 0.023, 0.5667, 0.4742], ["O", 0.9803, 0.0985, 0.9602], ["O", 0.0017, 0.9751, 0.7821], ["O", 0.4783, 0.8238, 0.8772], ["O", 0.0368, 0.3198, 0.9518], ["O", 0.2681, 0.1133, 0.6716], ["Si", 0.9457, 0.6061, 0.8829], ["Si", 0.8477, 0.4541, 0.7301], ["O", 0.0566, 0.1778, 0.7373], ["O", 0.596, 0.731, 0.6046], ["Si", 0.2009, 0.2111, 0.6422], ["Si", 0.588, 0.921, 0.8765], ["O", 0.5843, 0.1704, 0.7562], ["O", 0.844, 0.2437, 0.475], ["O", 0.0633, 0.1386, 0.8835], ["O", 0.8904, 0.9818, 0.8978], ["O", 0.3018, 0.4004, 0.9479], ["O", 0.4708, 0.1995, 0.6104], ["O", 0.1105, 0.8362, 0.6502], ["Si", 0.64, 0.3661, 0.8374], ["Si", 0.9419, 0.6395, 0.7888], ["O", 0.0483, 0.3467, 0.4954], ["O", 0.5674, 0.0333, 0.563], ["Si", 0.3505, 0.396, 0.4947], ["Si", 0.9813, 0.1684, 0.692], ["O", 0.5084, 0.9944, 0.4811], ["Si", 0.1137, 0.2431, 0.8524], ["Si", 0.4291, 0.7775, 0.6881], ["O", 0.8861, 0.1731, 0.796], ["O", 0.0965, 0.7384, 0.57], ["O", 0.9826, 0.0236, 0.6829], ["O", 0.498, 0.5995, 0.8979], ["O", 0.1705, 0.5852, 0.6216], ["O", 0.5812, 0.6803, 0.778], ["O", 0.2932, 0.7154, 0.9167], ["O", 0.5775, 0.7543, 0.6853], ["Si", 0.7433, 0.3637, 0.5736], ["O", 0.1507, 0.8159, 0.4941], ["O", 0.8141, 0.372, 0.9713], ["O", 0.1773, 0.6566, 0.4232], ["Si", 0.5996, 0.5119, 0.918], ["O", 0.9072, 0.4743, 0.6848], ["O", 0.6664, 0.0943, 0.6397], ["O", 0.3762, 0.0494, 0.7435], ["O", 0.2327, 0.3078, 0.8641], ["Si", 0.0205, 0.1162, 0.7815], ["O", 0.1298, 0.1642, 0.8089], ["O", 0.7672, 0.3756, 0.8134], ["O", 0.7814, 0.4111, 0.6197], ["Si", 0.4413, 0.1554, 0.769], ["O", 0.4376, 0.213, 0.9665], ["Si", 0.4991, 0.473, 0.566], ["O", 0.5232, 0.398, 0.8105], ["O", 0.9321, 0.8537, 0.5295], ["O", 0.4785, 0.5379, 0.7286], ["O", 0.1097, 0.122, 0.4442], ["Si", 0.8424, 0.5248, 0.6429], ["Si", 0.4188, 0.3241, 0.9355], ["O", 0.2078, 0.4954, 0.7209], ["O", 0.8616, 0.3572, 0.5455], ["Mg", 0.6841, 0.813, 0.7917], ["O", 0.8498, 0.5872, 0.7536], ["Si", 0.1997, 0.5442, 0.7684], ["Si", 0.5887, 0.9534, 0.5216], ["O", 0.3556, 0.8468, 0.4406], ["O", 0.5552, 0.8155, 0.5312], ["O", 0.3264, 0.6036, 0.7875], ["Si", 0.0943, 0.4794, 0.5066], ["Si", 0.0766, 0.8464, 0.5364], ["Mg", 0.1944, 0.3176, 0.7427], ["O", 0.7297, 0.9697, 0.5089], ["O", 0.6445, 0.9403, 0.8307], ["O", 0.5327, 0.4108, 0.9451], ["O", 0.9702, 0.8275, 0.7205], ["O", 0.415, 0.3811, 0.5393], ["Si", 0.844, 0.8929, 0.4925], ["Si", 0.9053, 0.886, 0.7602], ["Si", 0.8327, 0.8578, 0.9169], ["Si", 0.0513, 0.0923, 0.5746], ["O", 0.353, 0.6847, 0.6618], ["O", 0.8726, 0.7297, 0.896], ["Mg", 0.7066, 0.084, 0.7937], ["Si", 0.4464, 0.3149, 0.6396], ["O", 0.8618, 0.2342, 0.9075], ["Si", 0.4378, 0.7259, 0.9117], ["Si", 0.4883, 0.7469, 0.5699], ["O", 0.6262, 0.6116, 0.4445], ["Mg", 0.8255, 0.0061, 0.6385], ["O", 0.9106, 0.4843, 0.9078], ["O", 0.1898, 0.1388, 0.985], ["O", 0.3681, 0.2799, 0.7598], ["O", 0.7734, 0.8476, 0.6463], ["O", 0.7961, 0.7714, 0.4713], ["Si", 0.5049, 0.1642, 0.8624], ["Si", 0.1595, 0.6756, 0.9313], ["Si", 0.4464, 0.6448, 0.7612], ["O", 0.845, 0.207, 0.6952], ["Si", 0.905, 0.3567, 0.9328], ["O", 0.0781, 0.2518, 0.6666], ["Si", 0.0628, 0.6068, 0.5905], ["O", 0.4987, 0.7593, 0.9557], ["O", 0.9207, 0.5814, 0.8341], ["O", 0.1647, 0.1704, 0.5964], ["O", 0.6894, 0.8746, 0.9093], ["O", 0.6411, 0.4541, 0.5558], ["Si", 0.5978, 0.1339, 0.5977], ["O", 0.9447, 0.0773, 0.6059], ["O", 0.1191, 0.9708, 0.5576], ["O", 0.3939, 0.916, 0.6768], ["O", 0.0821, 0.7845, 0.9529], ["O", 0.1529, 0.5758, 0.967], ["O", 0.6614, 0.4444, 0.8789], ["O", 0.9371, 0.3781, 0.7607], ["O", 0.2375, 0.4886, 0.4977], ["O", 0.3707, 0.8112, 0.5847], ["Si", 0.0661, 0.8996, 0.6901], ["Mg", 0.3392, 0.3693, 0.8209], ["Si", 0.9326, 0.2717, 0.5125], ["O", 0.6839, 0.2321, 0.5754], ["O", 0.6904, 0.5759, 0.9502], ["O", 0.3019, 0.2695, 0.4765], ["O", 0.7724, 0.9444, 0.759], ["O", 0.4525, 0.4538, 0.4647], ["Mg", 0.529, 0.3733, 0.7422], ["O", 0.4319, 0.1342, 0.8198], ["O", 0.9962, 0.1573, 0.5336], ["O", 0.0603, 0.5118, 0.553], ["Mg", 0.6706, 0.206, 0.6887], ["O", 0.52, 0.3035, 0.6822], ["O", 0.3492, 0.905, 0.9886], ["Mg", 0.2685, 0.5316, 0.6659], ["O", 0.5291, 0.0486, 0.8908], ["O", 0.4615, 0.6079, 0.5551], ["Si", 0.9469, 0.1119, 0.9117], ["O", 0.7063, 0.4244, 0.7271], ["O", 0.7338, 0.6146, 0.6601], ["O", 0.9315, 0.5993, 0.6133], ["O", 0.6359, 0.2172, 0.8464], ["Mg", 0.6439, 0.5972, 0.7176], ["O", 0.296, 0.3274, 0.6463], ["O", 0.0823, 0.6329, 0.7761], ["O", 0.9241, 0.9725, 0.4605], ["O", 0.9966, 0.3316, 0.841], ["O", 0.4002, 0.7651, 0.7371], ["Si", 0.8976, 0.3218, 0.8054], ["O", 0.8645, 0.8517, 0.9669]]}, "definitions": "The barrier for holes is the channel's valence edge less the insulator's, and that for electrons is the insulator's conduction edge less the channel's. By our own rule, the glass's valence edge passes over one filled level for every 20 anions, which in oxides usually puts it 0.2 to 0.7 eV under the highest, and with nitrogen can put it further. Its conduction edge passes over up to as many empty levels that are spread over fewer than ten atoms.", "run_times": ["r²SCAN and HSE06 on the channel's crystal in our DFT code (8 atoms): 40 s on 16 vCPUs (AMD EPYC).", "melt, quench and vibrations of the glass with PET-MAD, 6 runs (112 atoms): 4,597 to 8,632 s each on 4 vCPUs (AMD EPYC).", "r²SCAN relaxation of the glass in our DFT code, 6 runs (112 atoms): 106 to 1,488 s each on 16 vCPUs (AMD EPYC, Intel Xeon).", "levels of the glass in our DFT code, once with HSE06 and twice with dielectric-dependent PBE0, 6 runs (112 atoms): 199 to 477 s each on 16 vCPUs (AMD EPYC, Intel Xeon).", "melt and quench of the insulator on the channel with PET-MAD, 10 runs (244 atoms): 1,240 to 1,732 s each on 16 vCPUs (AMD EPYC).", "r²SCAN relaxation of the stack in our DFT code, 10 runs (244 atoms): 248 to 652 s each on 16 vCPUs (AMD EPYC, Intel Xeon)."]}